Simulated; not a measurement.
{"formula": "GaP", "crystal": "GaP", "space_group": "F-43m", "property": "how much a point defect lowers the lattice thermal conductivity", "of": {"defect": "Al between the atoms", "charge": 1, "unpaired_electrons": 0, "masses_amu": {"Al": 27.0}, "1e20_per_cm3_as_percent_of_the_atoms": 0.2}, "series": ["Defects between the atoms in GaP, at a charge of +1, as scatterers of heat", "Al between the atoms in GaP, at each charge, as a scatterer of heat", "Al between the atoms in different crystals, at a charge of +1, as a scatterer of heat"], "method": {"programs": "VASP 6.6.1 for the forces, phono3py 4.13 for three-phonon scattering and the Boltzmann equation, FourPhonon 1.3 for four-phonon scattering, and our own scripts for the sum over the three lowest branches, isotope scattering (by Tamura's formula), relaxations, force constants and T-matrix", "steps": ["The defect's spin and starting structure were taken from a separate search of ours in VASP, among several structures. By that search's energies in r²SCAN, set against HSE06's band edges, this is its stable charge for Fermi levels from 0.57 to 1.75 eV above the valence-band top, in a gap of 2.26 eV.", "It was relaxed in r²SCAN in supercells of 64 and 216 sites, and from r²SCAN's structure in HSE06 and in PBEsol in 64, each at that method's own lattice constants, in a uniform background charge. Since one k-point can distort a defect in the small supercell, r²SCAN relaxed it there with 4 symmetric ones, and the force that one alone then leaves was taken out of the other two methods' relaxations. Its distances and stretching constants are given for the large supercell in r²SCAN, and for the small one in the other two.", "In each of those, force constants were calculated for the guest and its first neighbours, and for any far-moved or spin-bearing atoms and their neighbours, by moves of ±0.02 Å, with symmetry used for equivalent atoms. In r²SCAN's small supercell that was done for the nearest 21 atoms, out to about the second neighbours, and every method takes the outer ones' part from there. HSE06 and PBEsol take the change from the small supercell to the large one from r²SCAN. Further out, to about 11 Å, the change in the force constants comes from the defect's strain and the pure crystal's third-order constants.", "Each phonon's rate of scattering is the T-matrix's, which holds to all orders for one defect in an endless crystal (after Mingo and others, 2010). It's averaged over the defect's orientations, multiplied by the concentration, and added to the phonon's other rates. A rate that is given for a frequency is a weighted mean over the phonons within about 12% of it, each scaled to it as the fourth power (or within about 20% and as the square, for the pure crystal's). So near a sharp resonance it can be far from the rate at that very frequency. Mass and bonds interfere, so their separate parts don't add up to the whole. A resonance here is a frequency at which one scattering channel's phase shift rises through an odd multiple of π/2, where that channel scatters as strongly as it can. It may be sharp or very broad, and is counted only if the shift goes on by at least 0.1π before it falls back. The shifts are found with the crystal's spectrum smoothed over about 0.2% of its highest frequency, so a resonance that needs a sharper feature of that spectrum, such as a flat band's edge, isn't counted. In 200 tests on coarser grids of frequencies and wavevectors, 96% gave the same result within 3%. In the others the lowest resonance moved by up to 60%, or was found on only one grid.", "The pure crystal was relaxed in each method, at 0 K and with no thermal expansion. HSE06's was relaxed in r²SCAN with the hybrid's change in the forces and stress added, as found in a supercell of 64 atoms.", "Its harmonic force constants come from moving each atom by ±0.02 Å, in r²SCAN in a supercell of 216 atoms. HSE06's and PBEsol's are those, plus the method's own difference from r²SCAN in 64 atoms. Each supercell has one k-point, away from Γ, and a cutoff of 420 eV. The host's Ga has its d shell in the PAW core. The dipoles' long-range part has VASP's Born charges in PBEsol, and the electronic permittivity in r²SCAN from our DFT code. It's multiplied by 1.02 in HSE06 and 0.89 in PBEsol, as fitted to their distant force constants.", "Its third- and fourth-order constants were fitted to the forces in small, randomly shaken supercells, in r²SCAN and in PBEsol. HSE06 has no fit of its own. It takes r²SCAN's, with the third order multiplied by 1.01, the ratio of the two methods' cubic forces in one shaken supercell.", "The conductivity is the lattice's alone, with three-phonon, four-phonon and natural isotope scattering, and is a mean over directions unless one is named. Relaxation times were summed over a mesh of 29,791 wavevectors, except in the three lowest branches, which our own script summed over 6,000 distinct ones that crowd towards Γ. There the three- and four-phonon rates are interpolated, with the three-phonon ones near Γ calculated on meshes two and four times as fine. For longer waves than were calculated, both are taken to fall as the square of the frequency. What the full solution of the Boltzmann equation adds to the relaxation times' result was taken from a mesh of 9,261 wavevectors, and the tunnelling between branches was added."], "known_error": "This method missed our pass mark against measurements at 300 K. For 11 impurities that give few free carriers, r²SCAN's added thermal resistivity is typically off by a factor of 1.6, either way, where the mark was 1.5. The worst three are off by 2.5 to 3, and the conductivity itself typically by 22%. Of 21 pairs of their samples that differ clearly, 15 are in the right order. A twelfth impurity gave no result. No interstitial is in that check. It's much worse for dopants that give free carriers. For five in Si, 3C-SiC and GaN, the measured added resistivity is typically four times r²SCAN's, and can be far more, probably because the carriers' own scattering is left out. So these values aren't those of a crystal with that many free carriers. The change in the force constants is cut off beyond the nearest atoms, in every method alike. Against r²SCAN's own forces for a frozen sound wave, on ten dopants, that put the bonds' part of the scattering off by about 10% in the middle of the acoustic band, and by a typical factor of 1.5 (2.7 at worst) at the lowest frequencies tested, either way. Against published calculations of 12 defects, r²SCAN's added resistivity is within 40% for nine. For three shallow dopants it's about two to four times smaller than theirs, which we haven't explained."}, "results": {"r²SCAN": {"mean_conductivity_at_300_K_without_free_carriers_W_per_m_K": {"pure": 103, "1e17 per cm³": 101, "1e18 per cm³": 92.3, "1e19 per cm³": 64.1, "1e20 per cm³": 32.4, "1e21 per cm³": 15.2}, "defects_per_cm3_that_lower_it_by": {"a tenth": 9.8e+17, "half": 2.3e+19}, "with_1e20_defects_per_cm3": {"fall_at_300_K_percent": 68, "added_thermal_resistivity_at_300_K_m_K_per_kW": 21, "conductivity_at_300_K_with_part_of_the_scattering_W_per_m_K": {"the change of the bonds alone, as if the guest had no mass": 31.9}, "other_conductivities_W_per_m_K": {"at 200 K": {"pure": 173, "with_defects": 47.1}, "at 400 K": {"pure": 71.1, "with_defects": 25.5}, "at 600 K": {"pure": 42.1, "with_defects": 18.4}, "with boundaries that limit free paths to 20 nm, at 300 K": {"pure": 8.03, "with_defects": 5.42}, "with boundaries that limit free paths to 100 nm, at 300 K": {"pure": 22.3, "with_defects": 10.1}, "with boundaries that limit free paths to 1000 nm, at 300 K": {"pure": 58.9, "with_defects": 17.5}}, "below_which_half_of_the_heat_is_carried_by_relaxation_times_at_300_K": {"frequency_THz": {"pure": 2.1}, "free_path_nm": {"pure": 770}}, "mean_scattering_rates_of_phonons_at_300_K_per_ns": {"0.5 THz": {"by_the_defects": 0.023, "by_their_bonds_alone": 0.022, "in_the_pure_crystal": 0.77}, "1 THz": {"by_the_defects": 0.53, "by_their_bonds_alone": 0.49, "in_the_pure_crystal": 5.0}, "1.5 THz": {"by_the_defects": 7.6, "by_their_bonds_alone": 6.9, "in_the_pure_crystal": 3.6}, "2 THz": {"by_the_defects": 180, "by_their_bonds_alone": 160, "in_the_pure_crystal": 3.9}, "3 THz": {"by_the_defects": 92, "by_their_bonds_alone": 94, "in_the_pure_crystal": 28}, "4 THz": {"by_the_defects": 90, "by_their_bonds_alone": 110, "in_the_pure_crystal": 160}}}, "lowest_resonance": {"frequency_THz": 1.9}, "the_guest's_neighbours": [{"to": "1 P", "distance_Å": 2.33, "stretching_constant_eV_per_Å2": 7.6}, {"to": "3 P", "distance_Å": 2.43, "stretching_constant_eV_per_Å2": 4.9}, {"to": "1 Ga", "distance_Å": 2.56, "stretching_constant_eV_per_Å2": 4.7}], "principal_stiffnesses_against_moving_that_atom_alone_eV_per_Å2": {"Al": [8.3, 8.3, 14.5]}}, "HSE06": {"mean_conductivity_at_300_K_without_free_carriers_W_per_m_K": {"pure": 113, "1e17 per cm³": 112, "1e18 per cm³": 102, "1e19 per cm³": 71.0, "1e20 per cm³": 35.7, "1e21 per cm³": 16.7}, "defects_per_cm3_that_lower_it_by": {"a tenth": 1e+18, "half": 2.4e+19}, "with_1e20_defects_per_cm3": {"fall_at_300_K_percent": 68, "added_thermal_resistivity_at_300_K_m_K_per_kW": 19, "conductivity_at_300_K_with_part_of_the_scattering_W_per_m_K": {"the change of the bonds alone, as if the guest had no mass": 35.1}, "other_conductivities_W_per_m_K": {"at 200 K": {"pure": 189, "with_defects": 52.0}, "at 400 K": {"pure": 78.3, "with_defects": 28.1}, "at 600 K": {"pure": 46.7, "with_defects": 20.3}, "with boundaries that limit free paths to 20 nm, at 300 K": {"pure": 8.41, "with_defects": 5.64}, "with boundaries that limit free paths to 100 nm, at 300 K": {"pure": 23.6, "with_defects": 10.7}, "with boundaries that limit free paths to 1000 nm, at 300 K": {"pure": 63.2, "with_defects": 18.9}}, "below_which_half_of_the_heat_is_carried_by_relaxation_times_at_300_K": {"frequency_THz": {"pure": 2.1}, "free_path_nm": {"pure": 840}}, "mean_scattering_rates_of_phonons_at_300_K_per_ns": {"0.5 THz": {"by_the_defects": 0.019, "by_their_bonds_alone": 0.018, "in_the_pure_crystal": 0.75}, "1 THz": {"by_the_defects": 0.43, "by_their_bonds_alone": 0.39, "in_the_pure_crystal": 4.4}, "1.5 THz": {"by_the_defects": 5.4, "by_their_bonds_alone": 4.9, "in_the_pure_crystal": 3.4}, "2 THz": {"by_the_defects": 160, "by_their_bonds_alone": 150, "in_the_pure_crystal": 3.5}, "3 THz": {"by_the_defects": 94, "by_their_bonds_alone": 95, "in_the_pure_crystal": 24}, "4 THz": {"by_the_defects": 88, "by_their_bonds_alone": 100, "in_the_pure_crystal": 120}}}, "lowest_resonance": {"frequency_THz": 2.0}, "the_guest's_neighbours": [{"to": "1 P", "distance_Å": 2.32, "stretching_constant_eV_per_Å2": 8.2}, {"to": "3 P", "distance_Å": 2.43, "stretching_constant_eV_per_Å2": 5.1}, {"to": "1 Ga", "distance_Å": 2.56, "stretching_constant_eV_per_Å2": 4.9}], "principal_stiffnesses_against_moving_that_atom_alone_eV_per_Å2": {"Al": [8.3, 8.3, 14.8]}}, "PBEsol": {"mean_conductivity_at_300_K_without_free_carriers_W_per_m_K": {"pure": 98.3, "1e17 per cm³": 97.5, "1e18 per cm³": 91.6, "1e19 per cm³": 67.1, "1e20 per cm³": 34.6, "1e21 per cm³": 16.2}, "defects_per_cm3_that_lower_it_by": {"a tenth": 1.6e+18, "half": 3.3e+19}, "with_1e20_defects_per_cm3": {"fall_at_300_K_percent": 65, "added_thermal_resistivity_at_300_K_m_K_per_kW": 19, "conductivity_at_300_K_with_part_of_the_scattering_W_per_m_K": {"the change of the bonds alone, as if the guest had no mass": 34.3}, "other_conductivities_W_per_m_K": {"at 200 K": {"pure": 168, "with_defects": 50.4}, "at 400 K": {"pure": 66.4, "with_defects": 27.0}, "at 600 K": {"pure": 38.3, "with_defects": 19.2}, "with boundaries that limit free paths to 20 nm, at 300 K": {"pure": 8.13, "with_defects": 5.49}, "with boundaries that limit free paths to 100 nm, at 300 K": {"pure": 22.0, "with_defects": 10.2}, "with boundaries that limit free paths to 1000 nm, at 300 K": {"pure": 56.3, "with_defects": 18.4}}, "below_which_half_of_the_heat_is_carried_by_relaxation_times_at_300_K": {"frequency_THz": {"pure": 2.0}, "free_path_nm": {"pure": 760}}, "mean_scattering_rates_of_phonons_at_300_K_per_ns": {"0.5 THz": {"by_the_defects": 0.024, "by_their_bonds_alone": 0.022, "in_the_pure_crystal": 0.88}, "1 THz": {"by_the_defects": 0.54, "by_their_bonds_alone": 0.49, "in_the_pure_crystal": 3.4}, "1.5 THz": {"by_the_defects": 7.3, "by_their_bonds_alone": 6.7, "in_the_pure_crystal": 3.5}, "2 THz": {"by_the_defects": 130, "by_their_bonds_alone": 120, "in_the_pure_crystal": 5.6}, "3 THz": {"by_the_defects": 83, "by_their_bonds_alone": 85, "in_the_pure_crystal": 32}, "4 THz": {"by_the_defects": 81, "by_their_bonds_alone": 97, "in_the_pure_crystal": 110}}}, "lowest_resonance": {"frequency_THz": 2.0}, "the_guest's_neighbours": [{"to": "1 P", "distance_Å": 2.32, "stretching_constant_eV_per_Å2": 8.0}, {"to": "3 P", "distance_Å": 2.43, "stretching_constant_eV_per_Å2": 4.9}, {"to": "1 Ga", "distance_Å": 2.56, "stretching_constant_eV_per_Å2": 4.6}], "principal_stiffnesses_against_moving_that_atom_alone_eV_per_Å2": {"Al": [7.7, 7.7, 14.3]}}}, "agreement": "At 300 K, 1e20 of these defects per cm³ lower the mean conductivity by 68% in r²SCAN, 68% in HSE06 and 65% in PBEsol. So the methods agree closely on the added resistivity, whose largest value is 1.13 times the smallest. The lowest resonance is at 1.9 THz in r²SCAN, 2.0 THz in HSE06 and 2.0 THz in PBEsol.", "structure": {"host": {"cell_in_Å": {"r²SCAN": {"a": 5.467}, "HSE06": {"a": 5.463}, "PBEsol": {"a": 5.474}}, "sites_in_r²SCAN": [["Ga", "4a", 0.0, 0.0, 0.0], ["P", "4c", 0.25, 0.25, 0.25]], "starting_structure": "a measured one from the Crystallography Open Database"}, "the_guest's_place_in_r²SCAN_as_fractions_of_the_cell": [0.011, 0.99, 0.989], "nearby_atoms_in_r²SCAN_in_Å_from_the_guest_with_x_along_a_and_y_in_the_plane_of_a_and_b": [["Al", 0.0, 0.0, 0.0], ["P", 1.35, -1.35, -1.35], ["P", 1.35, 1.43, 1.43], ["P", -1.43, -1.36, 1.43], ["P", -1.43, 1.43, -1.35], ["Ga", -1.48, 1.48, 1.48], ["Ga", 2.69, -2.7, 0.06], ["Ga", -0.06, -2.7, -2.69], ["Ga", 2.69, 0.06, -2.69], ["Ga", 2.71, 2.8, 0.05], ["Ga", -2.8, -2.71, 0.05], ["Ga", -2.81, 0.04, -2.71], ["Ga", -0.05, 2.8, -2.71], ["Ga", 2.71, 0.04, 2.81], ["Ga", -0.05, -2.71, 2.8], ["Ga", -2.91, 2.91, -0.11], ["Ga", -2.91, -0.11, 2.91], ["Ga", 0.11, 2.91, 2.91]]}, "notes": {"on all the methods": ["These values are for this defect alone, spread at random, with no clusters or precipitates. The higher concentrations may be far more than the crystal can dissolve.", "A charged defect comes with free carriers or with other defects that balance its charge, and their own scattering is left out, as is any heat that carriers conduct. For a shallow dopant, the free carriers can scatter more than the dopant does.", "The charge's pull on the ions is included only within the supercell. In 16 tests in r²SCAN, carrying it on to 11 Å by Coulomb's law typically raised the added resistivity by about 10% (from −4 to +21%), so it's probably a little low here, unless other charges screen that pull. The rates at the lowest frequencies typically rose by half, and at most nearly threefold, while some others fell. In 56 more tests it moved the lowest resonance by over 10% in about a tenth, and at most by a factor of two.", "Spin–orbit coupling is left out.", "In r²SCAN, the added resistivity at 1e20 per cm³ changes by under 0.1% without the finest mesh of wavevectors, by relaxation times, and by 0.86% if the second neighbours' own force constants come from the strain alone.", "The pure crystal's own force constants and scattering rates were calculated once beforehand, in 113 core-hours, which the runs below leave out.", "VASP prints its BRMIX warning once in a charged cell's first, rough run, since that starts from neutral atoms' density. That one is harmless."]}, "run_times": ["r²SCAN relaxation in VASP, 2 runs (65 to 217 atoms): 406 to 816 s each on 32 vCPUs (AMD EPYC, Intel Xeon).", "r²SCAN relaxation in VASP (65 atoms): 64 s on 16 vCPUs (AMD EPYC).", "r²SCAN force constants in VASP (65 atoms): 1,166 s on 16 vCPUs (AMD EPYC).", "the change in the force constants, and the supercell's stability, 4 runs: 1 to 2 s each on 4 vCPUs (AMD EPYC, Intel Xeon).", "r²SCAN force constants in VASP, 6 runs (217 atoms): 807 to 1,959 s each on 32 vCPUs (AMD EPYC, Intel Xeon).", "the T-matrix, and the Boltzmann equation in phono3py, 3 runs: 258 to 372 s each on 16 vCPUs (AMD EPYC).", "the scattering's phase shifts, for any resonances, 3 runs: 78 to 108 s each on 16 vCPUs (AMD EPYC).", "HSE06 relaxation in VASP (65 atoms): 450 s on 16 vCPUs (Intel Xeon).", "HSE06 force constants in VASP, 2 runs (65 atoms): 1,227 to 2,051 s each on 16 vCPUs (AMD EPYC, Intel Xeon).", "PBEsol relaxation in VASP (65 atoms): 81 s on 16 vCPUs (Intel Xeon).", "PBEsol force constants in VASP (65 atoms): 471 s on 16 vCPUs (Intel Xeon)."]}